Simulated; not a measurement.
{"formula": "MnRhP", "space_group": "Pnma", "property": "Bader charges", "method": {"name": "r²SCAN, with Bader's analysis of the density", "program": "our DFT code", "known_error": "In our tests on over 100 crystals, our DFT code's and VASP's mean charges of an element differed by 0.01 e in the median, and by about 0.3 e at most, in perchlorates, where our DFT code's match a calculation with all the electrons."}, "notes": ["A Bader charge is not an oxidation state: in a salt it's usually smaller, and in an alloy it also counts how the atoms share the space.", "Our own script averages the atoms' charges, and gives any maximum of the density on a bond between two like atoms of a non-metal or metalloid to those atoms.", "Electrons between the atoms, as in an electride, count as an atom's unless the density has a maximum there.", "The remaining notes are on the crystal's structure and ground state.", "r²SCAN can give a metal moments that are too large, or that the real one lacks, and can choose the wrong order.", "r²SCAN's large moments on Mn made several metals' volumes over 5% too large in our tests."], "structure": {"cell": {"a": 6.191, "b": 3.653, "c": 7.095}, "sites": [["Mn", "4c", 0.0294, 0.25, 0.1671], ["Rh", "4c", 0.1503, 0.25, 0.5694], ["P", "4c", 0.26, 0.25, 0.8775]], "relaxed_in": "r²SCAN", "starting_structure": "a calculated one from the Open Quantum Materials Database"}, "values": {"mean_charges_e": {"Mn": 0.95, "Rh": -0.39, "P": -0.56}, "mean_basin_volumes_Å3": {"Mn": 10.5, "Rh": 15.2, "P": 14.4}}, "ground_state": {"method": "r²SCAN", "program": "our DFT code", "energy_above_hull_meV_per_atom": 0, "magnetic_order": "ferromagnetic"}, "run_times": {"this_property": ["Our DFT code, r²SCAN single point with Bader charges (12 atoms, 540 k-points, spin-polarised): 43 s on 16 vCPUs (AMD EPYC)."]}}